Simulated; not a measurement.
{"formula": "HfSeS", "space_group": "P3m1", "property": "spin–orbit splittings at the band edges", "method": {"name": "r²SCAN with spin–orbit coupling", "program": "dft", "known_error": "In our tests on 11 semiconductors with no atom heavier than tellurium, r²SCAN's split-off energies were typically 5% under the measured ones (in Carrier and Wei, arXiv:cond-mat/0403409), while its gaps are usually too narrow, and its spin splittings have had only one test against measurement (Sakano et al., arXiv:1205.3005)."}, "notes": ["The bands, and so the gap, were made self-consistent with spin–orbit coupling, with no atom moved.", "The remaining notes are on the crystal's structure and ground state.", "With spin–orbit coupling a gap in r²SCAN+rVV10 is usually too narrow, so it needn't be nearer the real one than the gap without."], "caution": "The crystal's structure or ground state is in some doubt; see the notes after the results.", "structure": {"cell": {"a": 3.69, "c": 6.051}, "sites": [["Hf", "1a", 0, 0, 0], ["Se", "1b", "1/3", "2/3", 0.2655], ["S", "1c", "2/3", "1/3", 0.7708]], "relaxed_in": "r²SCAN+rVV10", "starting_structure": "a calculated one from the Materials Project"}, "values": {"r²SCAN_gap_without_the_coupling_eV": 1.02, "r²SCAN_gap_with_the_coupling_eV": 0.89, "valence_top_at": "Γ", "conduction_bottom_at": "L", "valence_split_off_energy_eV": 0.39, "valence_spin_splitting_meV": 0, "valence_spin_splitting_coefficient_α_eV_Å": "under 0.05", "conduction_spin_splitting_meV": 0, "conduction_spin_splitting_coefficient_α_eV_Å": 0.06}, "ground_state": {"method": "r²SCAN+rVV10", "program": "dft", "energy_above_hull_meV_per_atom": 2, "magnetic_order": "none"}, "notes_on_the_results": {"notes": ["Without the coupling, the valence edge at Γ has three levels within 134 meV. With it, the second pair of levels there lies 104 meV lower than the first, and the third 454 meV lower. That fits one threefold level which the crystal field has split, with a split-off energy of 386 meV, though the levels' orbitals weren't examined.", "Without the coupling, the conduction edge isn't a threefold level that lies clear of the other bands, so it gets no split-off energy.", "Spins at the valence edge: the band's two branches lie within 1 meV of each other. Near Γ they have no splitting that is linear in k, or one with a coefficient under 0.05 eV Å.", "Spins at the conduction edge: the band's two branches lie within 1 meV of each other. Near L they part by 2αk, with a linear coefficient α of 0.06 eV Å along [0 1 0], under 0.05 roughly along [2 1 0], and next to nothing at right angles to both. The spins mix Rashba's pattern with Dresselhaus's. Their component along any one axis makes up at most 69% of their squared length, with each direction of k weighted by its splitting squared. The points that are equivalent to it, or nearly, have other axes, and over them all the share is 51%. Rashba's pattern makes up 29% of the spins' squared length, with the same weights.", "The remaining notes are on the crystal's structure and ground state.", "At its size, the gap in r²SCAN+rVV10 is typically 20 to 40% too narrow, by our tests, and can be under half the real one."]}, "run_times": {"this_property": ["r²SCAN single point, 2 runs (3 atoms): 4 s (144 k-points) and 9 s (600 k-points) on 4 vCPUs (AMD EPYC).", "r²SCAN single point with band energies, 2 runs (3 atoms, 144 k-points): 7 s (bands at 41 k-points) and 9 s (bands at 125 k-points) on 4 vCPUs (AMD EPYC).", "r²SCAN+SOC single point with band energies (3 atoms, 144 k-points, with a search for the band edges over many further k-points): 12 s on 4 vCPUs (AMD EPYC).", "Together these used 2.7 vCPU-minutes."]}}